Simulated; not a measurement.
{"formula": "Li3P", "space_group": "P6_3/mmc", "property": "point defect", "of": {"defect": "Ge on P's site"}, "method": {"name": "HSE06 supercell at one k-point, with the atoms held where r²SCAN left them after a search in PBEsol, and corrected for its size", "program": "VASP 6.6.1, with our DFT code for the band gap and the permittivities, and pydefect 0.10.1 for the correction", "known_error": "Only two deep acceptors' levels were checked, which were 0.06 and 0.13 eV deeper than measured; it binds localised holes less deeply than our study in r²SCAN, by up to 2 eV in the widest gaps."}, "notes": ["Charges from +3 to −1 were calculated, in a supercell of 64 atoms whose images lie 10.5 Å apart. There, at one mean-value k-point, away from Γ, VASP relaxed 16 defect structures with PBEsol, and then, with r²SCAN, the best at each charge that the defect held. A relaxation stops, often at its first step in the second functional, once it is predicted to gain under 4 meV more in the first or 8 meV in the second, and that gain is counted. One that runs out of steps may have up to 50 meV left. The size correction (after Kumagai and Oba) uses a static permittivity of 10.9 to 11.0 by axis.", "Each charge's spin was chosen at a k-point that splits degenerate levels, and in PBEsol unless another came close there, so a higher one may be the true one. Only the nearest neighbours are listed, so longer bonds may be left out."], "caution": "Some of these results are doubtful; see the notes after them.", "structure": {"cell": {"a": 4.229, "c": 7.557}, "sites": [["Li", "2b", 0, 0, 0.25], ["Li", "4f", "1/3", "2/3", 0.5843], ["P", "2c", "1/3", "2/3", 0.25]], "relaxed_in": "r²SCAN", "starting_structure": "a measured one from the Crystallography Open Database"}, "values": {"host_band_gap_eV": 1.3, "stable_charges": [1, 0, -1], "transition_levels": [{"charges": "+1/0", "above_valence_band_eV": 0.18, "below_conduction_band_eV": 1.12}, {"charges": "0/-1", "above_valence_band_eV": 0.74, "below_conduction_band_eV": 0.57}]}, "ground_state": {"method": "r²SCAN", "program": "our DFT code", "energy_above_hull_meV_per_atom": 0, "magnetic_order": "none"}, "notes_on_the_results": {"notes": ["VASP then ran HSE06 on five of the defect's structures and on the perfect cell, with the atoms held. Those are the states that were stable in r²SCAN or might become so, and the hybrid hasn't tested any other charge. The valence-band top is the perfect cell's highest level, moved by r²SCAN's step from its k-point to the true top, and the gap of 1.3 eV is HSE06's by our DFT code.", "As the Fermi level rises through the gap, the defect's charge goes from +1 to 0, then −1. (+1/0) lies 0.18 eV above the valence-band top and 1.12 eV below the conduction-band bottom. (0/−1) lies 0.74 eV above the valence-band top and 0.57 eV below the conduction-band bottom.", "Counting from the valence-band top, the study from r²SCAN's energies, in the same gap, has (+1/0) unsettled at 0.28 eV; (0/−1) at 0.84 eV. That study's energy at a charge of 0 isn't plain r²SCAN's, whose self-interaction tends to spread a carrier. The trapped hole's energy is taken from its orbital, as calculated in the same structure without that carrier.", "At a charge of −1, it has 11 Li at 2.48 to 2.73 Å, where P had 11 Li at 2.44 to 2.74 Å. At a charge of 0, with one unpaired electron and 49% of the atoms' spin on one Ge, it has 11 Li at 2.49 to 2.79 Å, where P had 11 Li at 2.44 to 2.74 Å. At a charge of +1, with two unpaired electrons and 49% of the atoms' spin on one Ge, it has 11 Li at 2.54 to 2.87 Å, where P had 11 Li at 2.44 to 2.74 Å.", "With self-interaction taken out, the study in r²SCAN traps a hole 0.84 eV from the valence-band top, at a charge of 0. Methods can differ by half an eV or more on such a carrier, even on one structure.", "The remaining notes are on the crystal's structure and ground state.", "Learned potentials relaxed some other structures of this formula and put them higher, and DFT didn't calculate them, so one may still be lower.", "At its size, the gap in r²SCAN is typically 20 to 40% too narrow, by our tests, and can be under half the real one."]}, "run_times": {"this_property": ["Our DFT code, r²SCAN single point (8 atoms, 108 k-points): 4 s on 4 vCPUs (Intel Xeon).", "Our DFT code, HSE06 single point with band energies (8 atoms, 196 k-points, bands at 2 k-points): 25 s on 16 vCPUs (Intel Xeon).", "Our DFT code, r²SCAN single point with band energies (8 atoms, 196 k-points, bands at 4 k-points): 6 s on 4 vCPUs (Intel Xeon).", "Our DFT code, r²SCAN DFPT Γ-point phonons, permittivity and Born charges with their ground state (8 atoms, 196 k-points, further k-points of its own for the field's response): 17 s on 16 vCPUs (Intel Xeon).", "pydefect, finite-size charge corrections, 27 runs: 2 to 3 s each on 4 vCPUs, summing to 60 s.", "Its runs, timed or not, include those on the perfect crystal, and the semilocal search for the defect's structures."]}}